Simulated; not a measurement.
{"series": "CH2C(C)CC*, on the clean faces of conductors", "what_changes": "the face", "about": "These values are gathered from the members' own records, and the series may have further members that aren't given here. A pair of members is compared in the methods that have both. The methods disagree on it if two put it in opposite orders, each by more than any stated margin, and it's otherwise too close to tell if one is within that margin. Signs are counted likewise. A percentage is null where the mean size is within the margin. Agreement between methods doesn't show that they're right.", "quantities": [{"quantity": "the energy of 5 CH4(g) → CH2C(C)CC* + 9 H2(g), in eV", "methods_and_checks": ["Plane-wave PAW DFT. rev-vdW-DF2 made the structures and vibrations, from starts that learned potentials proposed, and r²SCAN+rVV10, optB88-vdW and RPBE are single points on those structures. optB88-vdW is close kin to rev-vdW-DF2, so their agreement shows little, and RPBE has no dispersion, so it binds large fragments too weakly. A star marks what is adsorbed. Each fragment is alone in its cell on a clean face, where a film that grows is crowded and rough. Energies are electronic, with no zero-point energy unless they say so. Against 9 binding energies of H, O and small molecules on Ru, Rh and Ir, derived from measurements, the mean absolute error was 0.33 eV (29% of the mean size) in rev-vdW-DF2, 0.49 (43%) in r²SCAN+rVV10, 0.33 (29%) in optB88-vdW and 0.29 (25%) in RPBE. In rev-vdW-DF2, all of them were too strong. RPBE's error is mostly that of NH₃ and two alkanes, which it binds too weakly or not at all. In rev-vdW-DF2, 7 differences between them of over 0.2 eV (0.61 on average) were 25% off, and 100% had the right sign. So rev-vdW-DF2 missed our pass mark (0.2 eV and 25%, with differences under 50% off and 85% right in sign). Trends between faces are barely tested. No measured case had a halogen, a precursor or a large ligand, or was on Mo or a compound."], "members": [{"member": "Ru(0001)", "rev-vdW-DF2": 5.75, "r²SCAN+rVV10": 6.28, "optB88-vdW": 5.94, "RPBE": 7.5}, {"member": "RuAl(110)", "rev-vdW-DF2": 6.25, "r²SCAN+rVV10": 6.78, "optB88-vdW": 6.41, "RPBE": 7.83}], "agreement": {"margin": 0.05, "all methods but RPBE": {"on_each_member's_sign": {"agree": 2, "disagree": 0}, "on_each_pair's_order": {"agree": 1, "disagree": 0}}, "all methods": {"on_each_member's_sign": {"agree": 2, "disagree": 0}, "on_each_pair's_order": {"agree": 1, "disagree": 0}}, "r²SCAN+rVV10 against rev-vdW-DF2": {"on_each_member's_sign": {"agree": 2, "disagree": 0}, "on_each_pair's_order": {"agree": 1, "disagree": 0}, "mean_difference": 0.53, "mean_absolute_difference_as_percent_of_the_mean_size": 8.8, "mean_absolute_difference_in_changes_between_members_as_percent_of_their_mean_size": 0.0}, "optB88-vdW against rev-vdW-DF2": {"on_each_member's_sign": {"agree": 2, "disagree": 0}, "on_each_pair's_order": {"agree": 1, "disagree": 0}, "mean_difference": 0.175, "mean_absolute_difference_as_percent_of_the_mean_size": 2.9, "mean_absolute_difference_in_changes_between_members_as_percent_of_their_mean_size": 6.0}, "RPBE against rev-vdW-DF2": {"on_each_member's_sign": {"agree": 2, "disagree": 0}, "on_each_pair's_order": {"agree": 1, "disagree": 0}, "mean_difference": 1.67, "mean_absolute_difference_as_percent_of_the_mean_size": 27.8, "mean_absolute_difference_in_changes_between_members_as_percent_of_their_mean_size": 34.0}}}]}